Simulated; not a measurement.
{"series": "Adatoms on monolayer h-BN", "what_changes": "the adatom", "about": "These values are gathered from the members' own records, and the series may have further members that aren't given here. A pair of members is compared in the methods that have both. The methods disagree on it if two put it in opposite orders, each by more than any stated margin, and it's otherwise too close to tell if one is within that margin. Signs are counted likewise. A percentage is null where the mean size is within the margin. Agreement between methods doesn't show that they're right.", "quantities": [{"quantity": "barrier for hopping, in the easiest direction, in eV", "methods_and_checks": ["Plane-wave PAW in the DFT code. Sites and paths were searched on a learned potential that was corrected to each member's first method, and were converged in every semilocal one, while any hybrid's values are single points. A barrier for hopping is the highest saddle on the lowest route that was found from the adatom's lowest site to a copy of it, less that site's energy. On flat faces, mostly of metals, r²SCAN+rVV10's barriers have a median error of 26% against 87 measurements, which misses our mark of 20%. Only 9 of them weren't on metals."], "members": [{"member": "H", "r²SCAN+rVV10": 0.0, "rev-vdW-DF2": 0.116, "PBEsol": 0.133}, {"member": "B", "r²SCAN+rVV10": 0.298, "rev-vdW-DF2": 0.241, "PBEsol": 0.295, "HSE06": 0.322}, {"member": "C", "note": "Its own record lists a doubt, and the adatom is only metastable on the surface. A rearranged structure has an adsorption energy of -1.48 eV in r²SCAN+rVV10.", "r²SCAN+rVV10": 0.715, "rev-vdW-DF2": 0.417, "PBEsol": 0.44, "HSE06": 0.619}, {"member": "F", "r²SCAN+rVV10": 0.566, "rev-vdW-DF2": 0.677, "PBEsol": 0.793, "HSE06": 0.416}, {"member": "Na", "note": "Its own record lists a doubt.", "rev-vdW-DF2": 0.002}, {"member": "Mg", "note": "Its own record lists a doubt.", "r²SCAN+rVV10": 0.0, "rev-vdW-DF2": 0.0, "PBEsol": 0.0}, {"member": "Al", "r²SCAN+rVV10": 0.028, "rev-vdW-DF2": 0.031, "PBEsol": 0.053, "HSE06": 0.02}, {"member": "Si", "r²SCAN+rVV10": 0.431, "rev-vdW-DF2": 0.42, "PBEsol": 0.573, "HSE06": 0.404}, {"member": "P", "note": "Its own record lists a doubt.", "r²SCAN+rVV10": 0.004, "rev-vdW-DF2": 0.002, "PBEsol": 0.192, "HSE06": 0.003}, {"member": "S", "note": "Its own record lists a doubt.", "r²SCAN+rVV10": 0.54, "rev-vdW-DF2": 0.693, "HSE06": 0.558}, {"member": "Cl", "r²SCAN+rVV10": 0.261, "rev-vdW-DF2": 0.205, "PBEsol": 0.216, "HSE06": 0.266}, {"member": "Ti", "r²SCAN+rVV10": 0.193, "rev-vdW-DF2": 0.194, "PBEsol": 0.28, "HSE06": 0.162}, {"member": "V", "rev-vdW-DF2": 0.257}, {"member": "Cr", "note": "Its own record lists a doubt.", "r²SCAN+rVV10": 0.022, "rev-vdW-DF2": 0.012, "PBEsol": 0.029, "HSE06": 0.007}, {"member": "Mn", "note": "Its own record lists a doubt.", "r²SCAN+rVV10": 0.002, "rev-vdW-DF2": 0.001, "PBEsol": 0.003, "HSE06": 0.013}, {"member": "Fe", "note": "Its own record lists a doubt.", "r²SCAN+rVV10": 0.015, "PBEsol": 0.087, "HSE06": 0.116}, {"member": "Co", "note": "Its own record lists a doubt.", "r²SCAN+rVV10": 0.135, "HSE06": 0.022}, {"member": "Ni", "note": "Its own record lists a doubt.", "rev-vdW-DF2": 0.409, "PBEsol": 0.331}, {"member": "Cu", "r²SCAN+rVV10": 0.147, "rev-vdW-DF2": 0.093, "PBEsol": 0.127, "HSE06": 0.075}, {"member": "Zn", "note": "Its own record lists a doubt.", "r²SCAN+rVV10": 0.004, "rev-vdW-DF2": 0.002, "PBEsol": 0.006, "HSE06": 0.003}, {"member": "Ga", "note": "Its own record lists a doubt.", "r²SCAN+rVV10": 0.02, "rev-vdW-DF2": 0.02, "PBEsol": 0.029, "HSE06": 0.013}, {"member": "Ge", "note": "Its own record lists a doubt.", "r²SCAN+rVV10": 0.342, "rev-vdW-DF2": 0.32, "PBEsol": 0.432, "HSE06": 0.284}, {"member": "Y", "note": "Its own record lists a doubt.", "PBEsol": 0.189}, {"member": "Zr", "note": "Its own record lists a doubt.", "r²SCAN+rVV10": 0.222, "HSE06": 0.225}, {"member": "Nb", "note": "Its own record lists a doubt.", "r²SCAN+rVV10": 0.36, "HSE06": 0.364}, {"member": "Mo", "note": "Its own record lists a doubt.", "r²SCAN+rVV10": 0.002, "rev-vdW-DF2": 0.001, "PBEsol": 0.002, "HSE06": 0.002}, {"member": "Ru", "r²SCAN+rVV10": 0.342, "rev-vdW-DF2": 0.347, "PBEsol": 0.496, "HSE06": 0.302}, {"member": "Rh", "rev-vdW-DF2": 0.049, "PBEsol": 0.078, "HSE06": 0.039}, {"member": "Pd", "r²SCAN+rVV10": 0.202, "rev-vdW-DF2": 0.203, "PBEsol": 0.23, "HSE06": 0.147}, {"member": "Ag", "note": "Its own record lists a doubt.", "r²SCAN+rVV10": 0.005, "rev-vdW-DF2": 0.003, "PBEsol": 0.011}, {"member": "In", "PBEsol": 0.015}, {"member": "Sn", "r²SCAN+rVV10": 0.205, "rev-vdW-DF2": 0.195, "PBEsol": 0.263, "HSE06": 0.163}, {"member": "Hf", "note": "Its own record lists a doubt.", "r²SCAN+rVV10": 0.166, "rev-vdW-DF2": 0.107, "PBEsol": 0.192, "HSE06": 0.088}, {"member": "Ta", "note": "Its own record lists a doubt.", "r²SCAN+rVV10": 0.182, "rev-vdW-DF2": 0.086, "PBEsol": 0.293, "HSE06": 0.251}, {"member": "W", "note": "Its own record lists a doubt.", "r²SCAN+rVV10": 0.015, "rev-vdW-DF2": 0.008, "PBEsol": 0.036, "HSE06": 0.005}, {"member": "Re", "note": "Its own record lists a doubt.", "r²SCAN+rVV10": 0.003, "rev-vdW-DF2": 0.002, "PBEsol": 0.002}, {"member": "Os", "note": "Its own record lists a doubt.", "r²SCAN+rVV10": 0.038, "rev-vdW-DF2": 0.303}, {"member": "Ir", "note": "Its own record lists a doubt.", "r²SCAN+rVV10": 0.171, "rev-vdW-DF2": 0.412, "HSE06": 0.083}, {"member": "Pt", "r²SCAN+rVV10": 0.659, "rev-vdW-DF2": 0.725, "PBEsol": 0.787, "HSE06": 0.693}, {"member": "Au", "r²SCAN+rVV10": 0.1, "rev-vdW-DF2": 0.046, "PBEsol": 0.054, "HSE06": 0.016}, {"member": "Pb", "note": "Its own record lists a doubt.", "r²SCAN+rVV10": 0.159, "rev-vdW-DF2": 0.165, "PBEsol": 0.217, "HSE06": 0.134}]}, {"quantity": "adsorption energy, in eV", "methods_and_checks": ["Plane-wave PAW in the DFT code. Sites and paths were searched on a learned potential that was corrected to each member's first method, and were converged in every semilocal one, while any hybrid's values are single points. An adsorption energy is from the clean slab and the free atom, and is negative where the atom binds. Against 26 measured adsorption energies of metal atoms, nearly all on metals, r²SCAN+rVV10's median error is 26% (0.53 eV; always guessing the measured median gives 15%), and it binds too strongly in 21. That misses our mark of 10%."], "members": [{"member": "H", "r²SCAN+rVV10": -0.07, "rev-vdW-DF2": -0.154, "PBEsol": -0.121, "HSE06+D3(BJ)": -0.026}, {"member": "B", "r²SCAN+rVV10": -0.657, "rev-vdW-DF2": -0.673, "PBEsol": -0.947, "HSE06+D3(BJ)": -0.616}, {"member": "C", "note": "Its own record lists a doubt, and the adatom is only metastable on the surface. A rearranged structure has an adsorption energy of -1.48 eV in r²SCAN+rVV10.", "r²SCAN+rVV10": -1.069, "rev-vdW-DF2": -1.164, "PBEsol": -1.55, "HSE06+D3(BJ)": -1.005}, {"member": "N", "note": "Its own record lists a doubt.", "r²SCAN+rVV10": -0.2, "rev-vdW-DF2": -0.532, "PBEsol": -0.855, "HSE06+D3(BJ)": -0.232}, {"member": "F", "r²SCAN+rVV10": -1.601, "rev-vdW-DF2": -2.002, "PBEsol": -2.12, "HSE06+D3(BJ)": -1.098}, {"member": "Na", "note": "Its own record lists a doubt.", "r²SCAN+rVV10": -0.135, "rev-vdW-DF2": -0.15, "PBEsol": -0.054, "HSE06+D3(BJ)": -0.313}, {"member": "Mg", "note": "Its own record lists a doubt.", "r²SCAN+rVV10": -0.14, "rev-vdW-DF2": -0.149, "PBEsol": -0.066, "HSE06+D3(BJ)": -0.27}, {"member": "Al", "r²SCAN+rVV10": -0.297, "rev-vdW-DF2": -0.323, "PBEsol": -0.358, "HSE06+D3(BJ)": -0.429}, {"member": "Si", "r²SCAN+rVV10": -0.739, "rev-vdW-DF2": -0.743, "PBEsol": -0.856, "HSE06+D3(BJ)": -0.787}, {"member": "P", "note": "Its own record lists a doubt.", "r²SCAN+rVV10": -0.134, "rev-vdW-DF2": -0.154, "PBEsol": -0.231, "HSE06+D3(BJ)": -0.171}, {"member": "S", "note": "Its own record lists a doubt.", "r²SCAN+rVV10": -0.761, "rev-vdW-DF2": -0.951, "PBEsol": -1.168, "HSE06+D3(BJ)": -0.789}, {"member": "Cl", "r²SCAN+rVV10": -0.64, "rev-vdW-DF2": -0.72, "PBEsol": -0.672, "HSE06+D3(BJ)": -0.503}, {"member": "Ti", "r²SCAN+rVV10": -0.829, "rev-vdW-DF2": -0.927, "PBEsol": -1.124, "HSE06+D3(BJ)": -0.669}, {"member": "V", "r²SCAN+rVV10": -0.665, "rev-vdW-DF2": -0.788, "PBEsol": -0.864, "HSE06+D3(BJ)": -0.539}, {"member": "Cr", "note": "Its own record lists a doubt.", "r²SCAN+rVV10": -0.255, "rev-vdW-DF2": -0.246, "PBEsol": -0.204, "HSE06+D3(BJ)": -0.337}, {"member": "Mn", "note": "Its own record lists a doubt.", "r²SCAN+rVV10": -0.166, "rev-vdW-DF2": -0.16, "PBEsol": -0.082, "HSE06+D3(BJ)": -0.315}, {"member": "Fe", "note": "Its own record lists a doubt.", "r²SCAN+rVV10": -0.39, "PBEsol": -0.567}, {"member": "Co", "note": "Its own record lists a doubt.", "r²SCAN+rVV10": -0.75, "HSE06+D3(BJ)": -0.174}, {"member": "Ni", "note": "Its own record lists a doubt.", "r²SCAN+rVV10": -0.656, "rev-vdW-DF2": -1.139, "PBEsol": -1.527, "HSE06+D3(BJ)": -0.213}, {"member": "Cu", "r²SCAN+rVV10": -0.575, "rev-vdW-DF2": -0.36, "PBEsol": -0.477, "HSE06+D3(BJ)": -0.244}, {"member": "Zn", "note": "Its own record lists a doubt.", "r²SCAN+rVV10": -0.14, "rev-vdW-DF2": -0.122, "PBEsol": -0.049, "HSE06+D3(BJ)": -0.227}, {"member": "Ga", "note": "Its own record lists a doubt.", "r²SCAN+rVV10": -0.323, "rev-vdW-DF2": -0.312, "PBEsol": -0.308, "HSE06+D3(BJ)": -0.399}, {"member": "Ge", "note": "Its own record lists a doubt.", "r²SCAN+rVV10": -0.662, "rev-vdW-DF2": -0.641, "PBEsol": -0.689, "HSE06+D3(BJ)": -0.663}, {"member": "Y", "note": "Its own record lists a doubt.", "r²SCAN+rVV10": -0.609, "PBEsol": -0.785, "HSE06+D3(BJ)": -0.435}, {"member": "Zr", "note": "Its own record lists a doubt.", "r²SCAN+rVV10": -1.007, "HSE06+D3(BJ)": -1.045}, {"member": "Nb", "note": "Its own record lists a doubt.", "r²SCAN+rVV10": -0.928, "rev-vdW-DF2": -1.052, "PBEsol": -1.117, "HSE06+D3(BJ)": -0.907}, {"member": "Mo", "note": "Its own record lists a doubt.", "r²SCAN+rVV10": -0.247, "rev-vdW-DF2": -0.257, "PBEsol": -0.154, "HSE06+D3(BJ)": -0.375}, {"member": "Ru", "r²SCAN+rVV10": -0.889, "rev-vdW-DF2": -1.187, "PBEsol": -1.618, "HSE06+D3(BJ)": -0.769}, {"member": "Rh", "r²SCAN+rVV10": -1.0, "rev-vdW-DF2": -1.355, "PBEsol": -1.711, "HSE06+D3(BJ)": -0.89}, {"member": "Pd", "r²SCAN+rVV10": -1.292, "rev-vdW-DF2": -1.129, "PBEsol": -1.358, "HSE06+D3(BJ)": -0.973}, {"member": "Ag", "note": "Its own record lists a doubt.", "r²SCAN+rVV10": -0.294, "rev-vdW-DF2": -0.192, "PBEsol": -0.139, "HSE06+D3(BJ)": -0.244}, {"member": "In", "r²SCAN+rVV10": -0.32, "rev-vdW-DF2": -0.294, "PBEsol": -0.219, "HSE06+D3(BJ)": -0.417}, {"member": "Sn", "r²SCAN+rVV10": -0.553, "rev-vdW-DF2": -0.518, "PBEsol": -0.49, "HSE06+D3(BJ)": -0.587}, {"member": "Sb", "note": "Its own record lists a doubt.", "r²SCAN+rVV10": -0.166, "rev-vdW-DF2": -0.176, "PBEsol": -0.047}, {"member": "Hf", "note": "Its own record lists a doubt.", "r²SCAN+rVV10": -0.856, "rev-vdW-DF2": -0.789, "PBEsol": -1.066, "HSE06+D3(BJ)": -0.656}, {"member": "Ta", "note": "Its own record lists a doubt.", "r²SCAN+rVV10": -0.804, "rev-vdW-DF2": -0.692, "PBEsol": -1.122, "HSE06+D3(BJ)": -0.637}, {"member": "W", "note": "Its own record lists a doubt.", "rev-vdW-DF2": -0.353, "PBEsol": -0.321, "HSE06+D3(BJ)": -0.442}, {"member": "Re", "note": "Its own record lists a doubt.", "r²SCAN+rVV10": -0.219, "rev-vdW-DF2": -0.193, "PBEsol": -0.101, "HSE06+D3(BJ)": -0.344}, {"member": "Os", "note": "Its own record lists a doubt.", "r²SCAN+rVV10": -0.547, "rev-vdW-DF2": -0.678, "PBEsol": -1.047, "HSE06+D3(BJ)": -0.344}, {"member": "Ir", "note": "Its own record lists a doubt.", "r²SCAN+rVV10": -1.061, "rev-vdW-DF2": -1.318, "PBEsol": -1.632, "HSE06+D3(BJ)": -0.78}, {"member": "Pt", "r²SCAN+rVV10": -1.706, "rev-vdW-DF2": -1.806, "PBEsol": -2.096, "HSE06+D3(BJ)": -1.492}, {"member": "Au", "r²SCAN+rVV10": -0.54, "rev-vdW-DF2": -0.38, "PBEsol": -0.407, "HSE06+D3(BJ)": -0.322}, {"member": "Pb", "note": "Its own record lists a doubt.", "r²SCAN+rVV10": -0.527, "rev-vdW-DF2": -0.489, "PBEsol": -0.429, "HSE06+D3(BJ)": -0.566}, {"member": "Bi", "note": "Its own record lists a doubt.", "r²SCAN+rVV10": -0.18, "rev-vdW-DF2": -0.183, "HSE06+D3(BJ)": -0.269}]}]}